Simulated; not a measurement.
{"formula": "TaH6C2O2Br3", "space_group": "P-1", "property": "refractive index and optical absorption", "method": {"name": "r²SCAN+rVV10 by independent particles, moved to HSE06's gap, without excitons, local fields, phonons or spin–orbit coupling", "program": "dft", "known_error": "In our tests on three crystals of molecules or rare-gas atoms the refractive index was 6 to 9% too high, partly because their relaxed cells are denser than the measured ones."}, "notes": ["The onsets rest on HSE06's gap, which is too narrow in such crystals, and leave out excitons, which lower a real edge and so take back much of that error, or reverse it. In our two tests, that gap lay 0.3 and 0.4 eV above the measured edge of absorption.", "Coordinates of k are in the reciprocal axes of the conventional cell.", "The remaining notes are on the crystal's structure and ground state.", "In a crystal of molecules, the gap in r²SCAN+rVV10 was typically 35 to 45% narrower than by G₀W₀ in our tests."], "caution": "Some of these results are doubtful; see the notes after them.", "values": {"refractive_index_at_long_wavelengths": 1.93, "electronic_permittivity": 3.71, "refractive_index_at_589_nm": 2.0, "refractive_index_at_589_nm_by_polarisation": {"at 35° from c": 1.87, "at 27° from a": 1.98, "at 29° from b": 2.15}, "birefringence_at_long_wavelengths": 0.215, "birefringence_at_589_nm": 0.28, "abbe_number": 14, "onset_of_direct_absorption_at_1_per_μm_eV": 3.63, "onset_above_band_gap_eV": 0.06, "onset_of_direct_absorption_at_10_per_μm_eV": 3.66, "direct_absorption_at_589_nm_per_μm": 0, "efficiency_of_an_ideal_solar_cell_0.5_μm_thick_by_direct_absorption_percent": 0.8}, "structure": {"cell": {"a": 6.41, "b": 7.229, "c": 9.241, "alpha": 76.2, "beta": 81.09, "gamma": 78.13}, "sites": [["Ta", "2i", 0.0146, 0.0634, 0.3061], ["H", "2i", 0.1549, 0.4898, 0.0791], ["H", "2i", 0.2182, 0.3526, 0.446], ["H", "2i", 0.3261, 0.3351, 0.9667], ["H", "2i", 0.4251, 0.1761, 0.378], ["H", "2i", 0.3791, 0.1774, 0.5731], ["H", "2i", 0.4178, 0.3761, 0.1278], ["C", "2i", 0.2785, 0.3603, 0.08], ["C", "2i", 0.3043, 0.2038, 0.4706], ["O", "2i", 0.152, 0.0739, 0.4904], ["O", "2i", 0.1935, 0.2002, 0.169], ["Br", "2i", 0.2448, 0.9913, 0.8482], ["Br", "2i", 0.2198, 0.6116, 0.6755], ["Br", "2i", 0.2458, 0.7472, 0.2814]], "relaxed_in": "r²SCAN+rVV10", "starting_structure": "a measured one from the Crystallography Open Database"}, "ground_state": {"method": "r²SCAN+rVV10", "program": "dft", "energy_above_hull_meV_per_atom": 109, "magnetic_order": "none"}, "notes_on_the_results": {"notes": ["Every transition is moved up by 0.76 eV, which makes the least direct gap 3.63 eV, as in HSE06. The band gap in HSE06 is 3.57 eV, and without phonons nothing is absorbed between the two.", "The transition across r²SCAN+rVV10's least direct gap, at a point near k = (0.03, 0.02, −0.4), is weak: its Kane energy 2|p|²/m is 0.15 eV, as a mean over polarisations. The first transition at that point whose mean Kane energy is 1 eV or more lies 2.87 eV higher. But absorption is strong just above that gap, so the transition across the least direct gap doesn't describe the edge.", "Some polarisation reaches 1 per μm at 3.63 eV, and at 4.12 eV all of them do, a spread of 0.49 eV. The first polarisation lies at 41° from a and the last at 49° from c, 89° apart.", "Up to 11 eV, the mean ε₂, smoothed by 0.1 eV, has 6 peaks, of which the lowest in energy and the most prominent are 3.5 at 3.8 eV, 3.1 at 5.2 eV, 3.3 at 6.9 eV and 3.4 at 8.4 eV.", "Spin–orbit coupling, which is left out, narrows the least direct gap by 0.06 eV, and may move the onsets by as much."]}, "run_times": {"this_property": ["HSE06 single point with band energies (28 atoms, 32 k-points, bands at 7 k-points): 38 s on 32 vCPUs (Intel Xeon).", "r²SCAN+rVV10 single point with independent-particle optics (28 atoms, 48 k-points, 12-point k-mesh for the optics, 156 bands, k·p interpolation between the k-points): 36 s on 16 vCPUs (Intel Xeon).", "r²SCAN+rVV10 single point with independent-particle optics (28 atoms, 48 k-points, 1 k-point for the optics, 55 empty bands): 27 s on 16 vCPUs (Intel Xeon).", "Together these used 37 vCPU-minutes."]}}